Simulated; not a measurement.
{"formula": "Ba", "space_group": "Im-3m", "property": "sound speeds, the Debye temperature, and rough estimates of the thermal conductivity", "method": {"name": "Christoffel's equation for sound, starting from the crystal as relaxed in r²SCAN", "program": "dft", "run_in": "r²SCAN", "by_quantity": ["Debye temperature, longitudinal speed of sound, transverse speed of sound: r²SCAN, from the elastic constants"], "in_general": "The elastic constants, from strained cells in the ground state's own method, give the speeds and the Debye temperature. Cahill's model gives the conductivity of a glass, and Slack's formula a rough one for the crystal, with no scattering calculated and the anharmonicity guessed from Poisson's ratio. In our test on 51 measured crystals, with r²SCAN's elastic constants, Slack's was typically off by a factor of 2.6, either way. The ground state's own program gives the stresses. Our own scripts fit the elastic constants to them, and apply the published formulas."}, "structure": {"cell": {"a": 5.067}, "sites": [["Ba", "2a", 0, 0, 0]], "relaxed_in": "r²SCAN", "starting_structure": "a measured one from the Crystallography Open Database"}, "values": {"longitudinal_sound_speed_of_a_polycrystal_in_km/s": 2.16, "shear_sound_speed_of_a_polycrystal_in_km/s": 1.3, "Debye_mean_of_the_sound_speeds_in_km/s": 1.4, "highest_sound_speed_in_any_direction_in_km/s": 2.42, "lowest_sound_speed_in_any_direction_in_km/s": 0.95, "acoustic_impedance_of_a_polycrystal_in_MRayl": 7.6, "Debye_temperature_from_the_elastic_constants_in_K": 104, "least_lattice_thermal_conductivity_at_300_K_by_Cahill's_model_in_W/(m_K)": 0.16, "lattice_thermal_conductivity_at_300_K_by_Slack's_formula_in_W/(m_K)": null}, "notes_on_the_results": {"notes": ["Sound, from the elastic constants by the DFT code's r²SCAN: in a polycrystal 2.16 km/s lengthwise and 1.30 in shear, from a bulk modulus of 8.5 GPa, a shear modulus of 5.9 GPa and a density of 3.51 g/cm³. Its acoustic impedance is 7.6 MRayl.", "The three waves' speeds in km/s are 1.90, 1.61 and 1.61 along a. Over all directions they range from 0.95 to 2.42.", "Debye temperature: 104 K, from a mean speed of 1.40 km/s, which is over the single crystal's directions and weights the slowest waves most.", "Cahill's model gives 0.16 W/(m K) at 300 K for the conductivity that its lattice would have as a glass, which is roughly the least that it could have.", "In r²SCAN it is a metal, whose electrons carry and scatter heat, so Slack's estimate is left out."]}, "run_times": {"this_calculation": ["r²SCAN relaxation in a fixed cell for the elastic constants, 2 runs (1 atom, 19×19×19 k-mesh, 1 step): 5 to 9 s each on 16 vCPUs (AMD EPYC)."]}}